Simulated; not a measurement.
{"formula": "Ca2Si", "space_group": "Pnma", "property": "self-trapping of a carrier as a small polaron", "of": {"carrier": "hole"}, "method": {"name": "r²SCAN supercell at one k-point, searched from several distortions in PBEsol, with the carrier's self-interaction avoided by taking its energy from an orbital of the distorted, neutral cell and its forces from a run with a twentieth of it", "program": "VASP 6.6.1, with our DFT code for the permittivities", "known_error": "In 34 cases in oxides and halides, of which only three were free holes, it agreed with measurement on whether a carrier traps itself."}, "notes": ["A starting distortion around a single atom was calculated for Ca and Si."], "values": {"trapping_energy_eV": 0.0}, "structure": {"cell": {"a": 7.619, "b": 4.815, "c": 9.007}, "sites": [["Ca", "4c", 0.0194, 0.25, 0.1776], ["Ca", "4c", 0.1537, 0.25, 0.5751], ["Si", "4c", 0.2534, 0.25, 0.8958]], "relaxed_in": "r²SCAN", "starting_structure": "a calculated one from the Materials Project"}, "ground_state": {"method": "r²SCAN", "program": "our DFT code", "energy_above_hull_meV_per_atom": 0, "magnetic_order": "none"}, "notes_on_the_results": {"notes": ["The supercell has 48 atoms, and its images lie 11.8 Å apart. In that cell, at one mean-value k-point, away from Γ, VASP relaxed four starting distortions with PBEsol, in which none bound the hole, and then the likeliest of them with r²SCAN. In r²SCAN, at that k-point, the undistorted cell's highest filled orbital is 59% on Si and 41% on Ca, counting only what lies within spheres about the atoms.", "No self-trapped hole was found. From the likeliest starting structure it spread too far to count as localised in both functionals, even when the forces that it exerts on the atoms were artificially increased. So the trapping energy is given as 0. A large polaron, wider than the cell, isn't ruled out.", "The remaining notes are on the crystal's structure and ground state.", "At its size, the gap in r²SCAN is typically 20 to 40% too narrow, by our tests, and can be under half the real one."]}, "run_times": {"this_property": ["Our DFT code, r²SCAN single point (12 atoms, 45 k-points): 7 s on 4 vCPUs (AMD EPYC).", "Our DFT code, r²SCAN DFPT permittivity and Born charges with their ground state (12 atoms, 45 k-points): 2.3 min on 16 vCPUs (AMD EPYC).", "Our DFT code, r²SCAN DFPT Γ-point phonons with their ground state (12 atoms, 45 k-points): 6.8 min on 16 vCPUs (AMD EPYC)."]}}